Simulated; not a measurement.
{"formula": "CsNaB2Br8", "space_group": "P-3", "property": "band gap", "method": {"name": "HSE06, without phonons or spin–orbit coupling, but for the values that name the coupling", "program": "dft"}, "notes": ["The change that spin–orbit coupling makes to the gap is from HSE06 made self-consistent with it."], "values": {"band_gap_eV": 5.96, "gap_type": "direct", "valence_top_at": "Γ", "conduction_bottom_at": "Γ", "least_direct_gap_eV": 5.96, "band_gap_with_spin_orbit_eV": 5.82, "least_direct_gap_with_spin_orbit_eV": 5.82}, "structure": {"cell": {"a": 6.465, "c": 9.554}, "sites": [["Cs", "1a", 0, 0, 0], ["Na", "1b", 0, 0, 0.5], ["B", "2d", "1/3", "2/3", 0.2449], ["Br", "2d", "1/3", "2/3", 0.0338], ["Br", "6g", 0.0249, 0.3814, 0.3134]], "relaxed_in": "r²SCAN+rVV10", "starting_structure": "a calculated one from the Alexandria database"}, "ground_state": {"method": "r²SCAN+rVV10", "program": "dft", "energy_above_hull_meV_per_atom": 5, "band_gap_eV": 5.17, "magnetic_order": "none"}, "notes_on_the_results": {"on_the_method": {"known_error": "In our tests on ten ionic halides to which it gave 4 to 6 eV, HSE06 was 1.1 to 2.6 eV narrower than the measured band gap."}}, "run_times": {"this_property": ["HSE06 single point with band energies (12 atoms, 18 k-points, bands at 4 k-points): 29 s on 16 vCPUs (Intel Xeon).", "r²SCAN+SOC single point with band energies (12 atoms, 18 k-points, with a search for the band edges over many further k-points): 6 s on 16 vCPUs (Intel Xeon).", "HSE06+SOC single point with band energies (12 atoms, 18 k-points, bands at 1 k-point): 65 s on 16 vCPUs (Intel Xeon).", "r²SCAN single point, 2 runs (12 atoms): 12 s (24 k-points) and 13 s (150 k-points) on 4 vCPUs (Intel Xeon).", "r²SCAN single point with band energies, 3 runs (12 atoms, 24 k-points): from 11 s (bands at 18 k-points) to 25 s (bands at 30 k-points) on 4 vCPUs (Intel Xeon), summing to 52 s.", "Together these used 32 vCPU-minutes."]}}